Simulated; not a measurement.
{"molecule": "W(CF3)Cl5", "what": "How pentachloro(trifluoromethyl)tungsten ionises, takes up an electron and breaks into ions, in the gas", "formula": "CCl5F3W", "ligands": {"CF3": "trifluoromethyl"}, "about": "Each species is calculated as one molecule in vacuum, in its lowest form found. Molecules are chosen to fill series, and some have never been made.", "series": ["The ions of WCl5X, in the gas", "Ions by the loss of X from WCl5X, in the gas", "Ions by the loss of Cl from WCl5X, in the gas"], "method": {"program": "PySCF 2.15.1, with density fitting. Our own code converges most of its orbitals, by direct minimisation, moves the atoms, and does some of its sums in a faster order.", "structures": "Relaxed in ωB97X-D3(BJ) and def2-TZVP (def2-SVP on C and H past 12 atoms), with core potentials beyond Kr, and with diffuse s and p functions for an anion. Differences of its forces gave the harmonic vibrations. Hirshfeld's charges and spins rest on spherical, spin-restricted Hartree–Fock atoms in their ground configurations, with fractional fillings.", "search": "A neutral's shapes, conformers and spins were searched with the learned potential OrbMol-v2, and then with DFT. Each ion was relaxed in its likely spins, first in def2-SVP, from the neutral's structure, from forms that the potential proposed and, with up to 8 atoms, from stretched and bent ones. It's the lowest form that any start reached, even if its bonds changed. Other isomers weren't searched for, and may lie lower.", "energies": "Differences of single points on those structures, with all electrons and scalar relativity (X2C), in x2c-TZVPPall with diffuse s, p and d functions (on H, x2c-TZVPall with a diffuse s). Each electronic state is the lowest found in ωB97X-D3(BJ), and the other methods start from it. Open shells are unrestricted, and so is a singlet where that was found to lower it. The main method is ωB97M-V, whose VV10 term is added after convergence, and B2GP-PLYP is a double hybrid. Each species has the spin that is lowest in ωB97M-V, unless all three other functionals put another lower. PBE0, and r²SCAN more so, tend to spread a hole or an extra electron too widely, which makes such ions too stable. An anion counts only if it holds its electron, in ωB97M-V and at its own structure, since the energy of one that doesn't depends on the basis.", "shared_terms": "Every method's value includes the same spin–orbit shift, from two-component X2C with Boettger's screening, in a split-valence basis, with 30% exact and 70% non-collinear Slater exchange, whose spin part is scaled where a transition metal's spin would otherwise change. In tests that scaling itself lowered a state by up to 0.14 eV (2% of an ionisation energy), and which states had it isn't recorded. The shift can also miss much of a degenerate level's lowering, which matters most in small radicals of heavy metals. Adiabatic values and thresholds are for 0 K, with the same unscaled zero-point energies. Vertical ones have none. An affinity is positive where the anion lies below the neutral.", "neutrals_whose_search_was_refined_in_PBE0-D3(BJ)_in_dft": ["W(CF3)Cl5", "WCl5", "CF3"]}, "checks_against_measurements": ["On 24 measured vertical ionisation energies of transition metals' compounds (d⁰ and d¹⁰ halides and oxides, metallocenes and two carbonyls), ωB97M-V is off by a mean of 0.22 eV (2.3%), which passes the limit of 5% that was set beforehand, as do its trends. It had no case like this one, so this counts as unchecked.", "On 23 measured adiabatic ionisation energies of transition metals' compounds (small oxides, carbonyls, Cp compounds and three monofluorides), ωB97M-V is off by a mean of 0.22 eV (2.9%), which passes the limit of 5% that was set beforehand, as do its trends. It had no case like this one, so this counts as unchecked.", "On 36 measured adiabatic electron affinities of transition metals' compounds (mostly oxides and carbonyls, with only two halides), ωB97M-V is off by a mean of 0.20 eV (9.8%), which passes the limit of 12% that was set beforehand, as do its trends. It had no case like this one, so this counts as unchecked.", "On 14 measured vertical detachment energies (two thirds of them of metal halides' closed-shell anions), ωB97M-V is off by a mean of 0.13 eV (2.7%), but that is too few to judge. It gave no value for 1 more. Its mean signed error is -2.0%, and its largest is 0.22 eV. Its differences between related molecules are 17% off, and 5 of the 5 that are clearly not zero have the right sign. The other methods' mean errors are PBE0-D3(BJ) 11.1% on 14, r²SCAN-D4 15.0% on 14, B2GP-PLYP-D3(BJ) 5.4% on 14, CCSD(T) 1.2% on 14.", "On 16 measured thresholds of dissociative ionisation (of halomethanes, three hydrides and three carbonyls), ωB97M-V is off by a mean of 0.25 eV (2.1%), which passes the limit of 3% that was set beforehand, as do its trends. It had no case like this one, so this counts as unchecked.", "Vertical affinities and the other thresholds have no check of their own."], "check_of_the_search": "120 of these molecules, of up to 25 atoms, were drawn at random and calculated again from other starts, with twice the search. Of 63 main-group ones, 59 kept their ionisation energies and adiabatic affinity within 0.05 eV (about 0.5% of an ionisation energy), and in 1 a value changed by over 0.2 eV or only one search found the ion. Of 57 with a transition metal, 54 kept their ionisation energies and adiabatic affinity within 0.05 eV (about 0.5% of an ionisation energy), and in none a value changed by over 0.2 eV or only one search found the ion.", "check_in_a_second_code": "Psi4 1.11 repeated ωB97M-V's single points for 56 small molecules drawn at random, from its own first guess and with no search for the electronic state. Of 99 adiabatic ionisation energies and affinities, 88 agree within 0.02 eV (about 0.2% of an ionisation energy, or 1% of an affinity), and 9 differ by over 0.1 eV. In 8 of those Psi4's total energies are the higher, as they would be if it stopped in a higher state. The median difference is 0.3 meV. ", "doubts": ["Some of these results are doubtful; see the notes after them."], "ionisation": {"vertical_ionisation_energy": {"eV": {"ωB97M-V": 10.53, "PBE0-D3(BJ)": 10.23, "r²SCAN-D4": 9.98, "B2GP-PLYP-D3(BJ)": 10.48}, "agreement": "They agree on its sign, and span 0.55 eV (5% of ωB97M-V's).", "of_which_eV": {"spin–orbit": 0.0}}, "adiabatic_ionisation_energy": {"eV": {"ωB97M-V": 9.35, "PBE0-D3(BJ)": 9.07, "r²SCAN-D4": 9.01, "B2GP-PLYP-D3(BJ)": 9.2}, "agreement": "They agree on its sign, and span 0.34 eV (4% of ωB97M-V's).", "of_which_eV": {"zero-point": 0.01, "spin–orbit": 0.0}}, "the_ion's_relaxation_from_the_neutral's_structure_in_ωB97M-V_eV": -1.19, "the_orbital_that_is_emptied_in_ωB97M-V": {"percent_on": {"Cl 3p": 64, "F 2p": 11, "C 2p": 9, "W 5d": 8, "C 2s": 5}, "rms_radius_Å": 2.0, "without_that_electron_it_is_a": "doublet"}}, "attachment": {"vertical_electron_affinity": {"eV": {"ωB97M-V": 3.98, "PBE0-D3(BJ)": 3.69, "r²SCAN-D4": 3.43, "B2GP-PLYP-D3(BJ)": 3.58}, "agreement": "They agree on its sign, and span 0.55 eV (14% of ωB97M-V's).", "of_which_eV": {"spin–orbit": 0.07}}, "adiabatic_electron_affinity": {"eV": {"ωB97M-V": 4.48, "PBE0-D3(BJ)": 4.16, "r²SCAN-D4": 3.96, "B2GP-PLYP-D3(BJ)": 4.09}, "agreement": "They agree on its sign, and span 0.52 eV (12% of ωB97M-V's).", "of_which_eV": {"zero-point": 0.04, "spin–orbit": 0.08}}, "anion's_vertical_detachment_energy": {"eV": {"ωB97M-V": 4.77, "PBE0-D3(BJ)": 4.41, "r²SCAN-D4": 4.11, "B2GP-PLYP-D3(BJ)": 4.25}, "agreement": "They agree on its sign, and span 0.66 eV (14% of ωB97M-V's).", "of_which_eV": {"spin–orbit": 0.1}}, "the_ion's_relaxation_from_the_neutral's_structure_in_ωB97M-V_eV": -0.44, "the_extra_electron's_orbital_in_the_relaxed_anion_in_ωB97M-V": {"percent_on": {"W 5d": 66, "Cl 3p": 31}, "rms_radius_Å": 1.7, "without_that_electron_it_is_a": "singlet"}}, "breaking": {"a_threshold_is": "The least energy that an electron has to bring, for two parts at rest in their lowest forms. An ion can appear later than that, since no barrier or rate of breaking is calculated, and attachment happens only at the molecule's resonances, which aren't calculated either. A negative threshold means that the step gives out energy. To break a bond into neutrals or an ion pair, an electron usually has to excite the molecule first, which can take several eV more than the energy given. Only the breaks that are listed were calculated, and another, such as one within a ligand or the loss of H2 or HX, may need less.", "breaks": [{"parts": [{"species": "WCl5", "name": "tungsten pentachloride", "spins": {"WCl5": "doublet", "WCl5⁺": "singlet", "WCl5⁻": "triplet"}, "in_ωB97M-V_eV": {"adiabatic ionisation energy": 8.82, "adiabatic electron affinity": 3.58}}, {"species": "CF3", "name": "trifluoromethyl radical", "spins": {"CF3": "doublet", "CF3⁺": "singlet", "CF3⁻": "singlet"}, "in_ωB97M-V_eV": {"adiabatic ionisation energy": 8.91, "adiabatic electron affinity": 1.84}}], "thresholds": [{"bond dissociation energy at 0 K": "W(CF3)Cl5 → WCl5 + CF3", "eV": {"ωB97M-V": 0.81, "PBE0-D3(BJ)": 0.79, "r²SCAN-D4": 1.0, "B2GP-PLYP-D3(BJ)": 1.03}, "agreement": "They agree on its sign, and span 0.24 eV (30% of ωB97M-V's).", "of_which_eV": {"zero-point": -0.07, "spin–orbit": -0.11}}, {"dissociative ionisation": "e⁻ + W(CF3)Cl5 → WCl5⁺ + CF3 + 2 e⁻", "eV": {"ωB97M-V": 9.63, "PBE0-D3(BJ)": 9.34, "r²SCAN-D4": 9.33, "B2GP-PLYP-D3(BJ)": 9.44}, "agreement": "They agree on its sign, and span 0.30 eV (3% of ωB97M-V's).", "of_which_eV": {"zero-point": -0.04, "spin–orbit": 0.01}, "dissociation_energy_of_W(CF3)Cl5⁺_into_these_in_ωB97M-V_eV": 0.29}, {"dissociative ionisation": "e⁻ + W(CF3)Cl5 → WCl5 + CF3⁺ + 2 e⁻", "eV": {"ωB97M-V": 9.72, "PBE0-D3(BJ)": 9.87, "r²SCAN-D4": 10.12, "B2GP-PLYP-D3(BJ)": 10.1}, "agreement": "They agree on its sign, and span 0.40 eV (4% of ωB97M-V's).", "of_which_eV": {"zero-point": 0.0, "spin–orbit": -0.11}, "dissociation_energy_of_W(CF3)Cl5⁺_into_these_in_ωB97M-V_eV": 0.38}, {"dissociative attachment": "e⁻ + W(CF3)Cl5 → WCl5⁻ + CF3", "eV": {"ωB97M-V": -2.76, "PBE0-D3(BJ)": -2.51, "r²SCAN-D4": -2.12, "B2GP-PLYP-D3(BJ)": -2.24}, "agreement": "They agree on its sign, and span 0.64 eV (23% of ωB97M-V's).", "of_which_eV": {"zero-point": -0.08, "spin–orbit": -0.04}, "dissociation_energy_of_W(CF3)Cl5⁻_into_these_in_ωB97M-V_eV": 1.71}, {"dissociative attachment": "e⁻ + W(CF3)Cl5 → WCl5 + CF3⁻", "eV": {"ωB97M-V": -1.02, "PBE0-D3(BJ)": -0.71, "r²SCAN-D4": -0.5, "B2GP-PLYP-D3(BJ)": -0.62}, "agreement": "They agree on its sign, and span 0.52 eV (51% of ωB97M-V's).", "of_which_eV": {"zero-point": -0.14, "spin–orbit": -0.11}, "dissociation_energy_of_W(CF3)Cl5⁻_into_these_in_ωB97M-V_eV": 3.45}, {"ion pair": "e⁻ + W(CF3)Cl5 → WCl5⁻ + CF3⁺ + e⁻", "eV": {"ωB97M-V": 6.15, "PBE0-D3(BJ)": 6.58, "r²SCAN-D4": 7.0, "B2GP-PLYP-D3(BJ)": 6.83}, "agreement": "They agree on its sign, and span 0.85 eV (14% of ωB97M-V's).", "of_which_eV": {"zero-point": -0.02, "spin–orbit": -0.04}}]}, {"parts": [{"species": "W(CF3)Cl4", "name": "tetrachloro(trifluoromethyl)tungsten", "spins": {"W(CF3)Cl4": "doublet", "W(CF3)Cl4⁺": "singlet", "W(CF3)Cl4⁻": "triplet"}, "in_ωB97M-V_eV": {"adiabatic ionisation energy": 8.64, "adiabatic electron affinity": 3.9}}, {"species": "Cl", "name": "chlorine atom", "spins": {"Cl": "doublet", "Cl⁺": "triplet", "Cl⁻": "singlet"}, "in_ωB97M-V_eV": {"adiabatic ionisation energy": 12.99, "adiabatic electron affinity": 3.59}}], "thresholds": [{"bond dissociation energy at 0 K": "W(CF3)Cl5 → W(CF3)Cl4 + Cl", "eV": {"ωB97M-V": 2.02, "PBE0-D3(BJ)": 2.22, "r²SCAN-D4": 2.48, "B2GP-PLYP-D3(BJ)": 2.37}, "agreement": "They agree on its sign, and span 0.46 eV (23% of ωB97M-V's).", "of_which_eV": {"zero-point": -0.05, "spin–orbit": -0.08}}, {"dissociative ionisation": "e⁻ + W(CF3)Cl5 → W(CF3)Cl4⁺ + Cl + 2 e⁻", "eV": {"ωB97M-V": 10.66, "PBE0-D3(BJ)": 10.61, "r²SCAN-D4": 10.64, "B2GP-PLYP-D3(BJ)": 10.65}, "agreement": "They agree on its sign, and span 0.05 eV (0% of ωB97M-V's).", "of_which_eV": {"zero-point": -0.02, "spin–orbit": -0.06}, "dissociation_energy_of_W(CF3)Cl5⁺_into_these_in_ωB97M-V_eV": 1.31}, {"dissociative ionisation": "e⁻ + W(CF3)Cl5 → W(CF3)Cl4 + Cl⁺ + 2 e⁻", "eV": {"ωB97M-V": 15.0, "PBE0-D3(BJ)": 15.19, "r²SCAN-D4": 15.51, "B2GP-PLYP-D3(BJ)": 15.25}, "agreement": "They agree on its sign, and span 0.51 eV (3% of ωB97M-V's).", "of_which_eV": {"zero-point": -0.05, "spin–orbit": -0.06}, "dissociation_energy_of_W(CF3)Cl5⁺_into_these_in_ωB97M-V_eV": 5.65}, {"dissociative attachment": "e⁻ + W(CF3)Cl5 → W(CF3)Cl4⁻ + Cl", "eV": {"ωB97M-V": -1.88, "PBE0-D3(BJ)": -1.4, "r²SCAN-D4": -0.99, "B2GP-PLYP-D3(BJ)": -1.25}, "agreement": "They agree on its sign, and span 0.89 eV (47% of ωB97M-V's).", "of_which_eV": {"zero-point": -0.09, "spin–orbit": -0.08}, "dissociation_energy_of_W(CF3)Cl5⁻_into_these_in_ωB97M-V_eV": 2.6}, {"dissociative attachment": "e⁻ + W(CF3)Cl5 → W(CF3)Cl4 + Cl⁻", "eV": {"ωB97M-V": -1.57, "PBE0-D3(BJ)": -1.3, "r²SCAN-D4": -1.09, "B2GP-PLYP-D3(BJ)": -1.14}, "agreement": "They agree on its sign, and span 0.48 eV (31% of ωB97M-V's).", "of_which_eV": {"zero-point": -0.05, "spin–orbit": -0.04}, "dissociation_energy_of_W(CF3)Cl5⁻_into_these_in_ωB97M-V_eV": 2.91}, {"ion pair": "e⁻ + W(CF3)Cl5 → W(CF3)Cl4⁺ + Cl⁻ + e⁻", "eV": {"ωB97M-V": 7.07, "PBE0-D3(BJ)": 7.09, "r²SCAN-D4": 7.07, "B2GP-PLYP-D3(BJ)": 7.14}, "agreement": "They agree on its sign, and span 0.07 eV (1% of ωB97M-V's).", "of_which_eV": {"zero-point": -0.02, "spin–orbit": -0.02}}]}], "notes": ["In ωB97M-V the lowest dissociative ionisation here is e⁻ + W(CF3)Cl5 → WCl5⁺ + CF3 + 2 e⁻, at 9.63 eV. It's the lowest in the other methods too.", "In ωB97M-V the lowest dissociative attachment here is e⁻ + W(CF3)Cl5 → WCl5⁻ + CF3, at -2.76 eV. It's the lowest in the other methods too."]}, "structures": [{"species": "W(CF3)Cl5", "spin": "singlet", "in_ωB97X-D3(BJ)": {"parts": [{"part": "W", "count": 1, "Hirshfeld_charge_e": 0.53}, {"part": "CF3", "count": 1, "distances_Å": {"W–C": 2.235}, "Hirshfeld_charge_e": -0.14}, {"part": "Cl", "count": 1, "distances_Å": {"W–Cl": 2.326}, "Hirshfeld_charge_e": -0.14}, {"part": "Cl", "count": 2, "distances_Å": {"W–Cl": 2.241}, "Hirshfeld_charge_e": -0.04}, {"part": "Cl", "count": 1, "distances_Å": {"W–Cl": 2.262}, "Hirshfeld_charge_e": -0.07}, {"part": "Cl", "count": 1, "distances_Å": {"W–Cl": 2.278}, "Hirshfeld_charge_e": -0.11}], "angles_degrees": {"C–W–Cl": [75, 80, 81, 113, 155], "Cl–W–Cl": [80, 87, 92, 95, 102, 156, 172]}, "zero_point_energy_eV": 0.581, "atoms_Å": "W 0.000 0.000 0.000; F 0.337 -1.014 2.904; C 0.655 0.026 2.137; F -0.121 1.086 2.530; F 1.921 0.330 2.406; Cl 1.537 -1.736 0.184; Cl -1.687 -1.160 0.913; Cl -0.023 -0.752 -2.133; Cl -1.534 1.613 -0.483; Cl 1.552 1.614 -0.106"}}, {"species": "W(CF3)Cl5⁺", "spin": "doublet", "⟨S²⟩_in_ωB97M-V": 0.75, "starts_relaxed": {"by the learned potential": 16, "by DFT": 3}, "in_ωB97X-D3(BJ)": {"parts": [{"part": "W", "count": 1, "Hirshfeld_charge_e": 0.59, "Hirshfeld_spin": 0.1}, {"part": "CF3", "count": 1, "distances_Å": {"W–C": 2.923}, "Hirshfeld_charge_e": 0.18, "Hirshfeld_spin": 0.77}, {"part": "Cl", "count": 4, "distances_Å": {"W–Cl": 2.232}, "Hirshfeld_charge_e": 0.02, "Hirshfeld_spin": 0.03}, {"part": "Cl", "count": 1, "distances_Å": {"W–Cl": 2.165}, "Hirshfeld_charge_e": 0.13, "Hirshfeld_spin": 0.03}], "angles_degrees": {"C–W–Cl": [76, 80, 177], "Cl–W–Cl": [87, 88, 102, 156]}, "zero_point_energy_eV": 0.586, "atoms_Å": "W 0.000 0.000 0.000; F -0.037 -0.524 3.464; C 0.554 0.449 2.834; F 0.055 1.620 3.105; F 1.852 0.410 2.934; Cl 1.579 -1.505 0.472; Cl -1.473 -1.411 0.901; Cl -0.306 -0.322 -2.119; Cl -1.458 1.630 0.434; Cl 1.599 1.557 0.003"}}, {"species": "W(CF3)Cl5⁻", "spin": "doublet", "⟨S²⟩_in_ωB97M-V": 0.76, "starts_relaxed": {"by the learned potential": 16, "by DFT": 3}, "in_ωB97X-D3(BJ)": {"parts": [{"part": "W", "count": 1, "Hirshfeld_charge_e": 0.42, "Hirshfeld_spin": 0.78}, {"part": "CF3", "count": 1, "distances_Å": {"W–C": 2.269}, "Hirshfeld_charge_e": -0.38, "Hirshfeld_spin": 0.02}, {"part": "Cl", "count": 2, "distances_Å": {"W–Cl": 2.28}, "Hirshfeld_charge_e": -0.15, "Hirshfeld_spin": -0.01}, {"part": "Cl", "count": 2, "distances_Å": {"W–Cl": 2.33}, "Hirshfeld_charge_e": -0.24, "Hirshfeld_spin": 0.08}, {"part": "Cl", "count": 1, "distances_Å": {"W–Cl": 2.355}, "Hirshfeld_charge_e": -0.28, "Hirshfeld_spin": 0.06}], "angles_degrees": {"C–W–Cl": [80, 87, 89, 90, 174], "Cl–W–Cl": [88, 89, 90, 91, 92, 93, 99, 168, 177]}, "zero_point_energy_eV": 0.54, "atoms_Å": "W 0.000 0.000 0.000; F -1.099 -1.305 2.599; C 0.104 -0.946 2.060; F 0.846 -2.091 2.098; F 0.671 -0.136 3.002; Cl -2.269 -0.131 0.172; Cl 0.007 -2.129 -0.947; Cl -0.114 2.120 0.966; Cl 2.267 -0.052 0.290; Cl 0.155 0.964 -2.143"}}], "notes_on_the_results": {"doubts": ["ωB97M-V lies 0.48 eV outside the other functionals' range for e⁻ + W(CF3)Cl5 → W(CF3)Cl4⁻ + Cl (and over 0.3 eV for the adiabatic electron affinity, the anion's vertical detachment energy and 2 more thresholds), so the main value is unsure. In smaller compounds of transition metals where it did so, CCSD(T) usually lay towards the others."]}, "run_times": ["ωB97X-D3(BJ) relaxations of a neutral species, with its vibrations, and its single points in four functionals and with spin–orbit coupling, and its ions at that structure, its Hartree–Fock orbitals and its dipole in small fields, in PySCF (10 atoms): 1,876 s on 16 vCPUs (AMD EPYC).", "search over the ions' shapes, conformers and spins, with the learned potential OrbMol-v2, 4 runs (4 to 10 atoms): 17 to 63 s each on 4 vCPUs (AMD EPYC).", "ωB97X-D3(BJ) relaxations of a cation, with its vibrations, and its single points in four functionals and with spin–orbit coupling, in PySCF (10 atoms): 2,807 s on 16 vCPUs (AMD EPYC).", "ωB97X-D3(BJ) relaxations of an anion, with its vibrations, and its single points in four functionals and with spin–orbit coupling, in PySCF (10 atoms): 3,984 s on 16 vCPUs (AMD EPYC).", "ωB97X-D3(BJ) relaxations of a neutral species, with its vibrations, and its single points in four functionals and with spin–orbit coupling, and its ions at that structure, its Hartree–Fock orbitals and its dipole in small fields, in PySCF, 2 runs (6 to 9 atoms): 1,777 to 4,456 s each on 8 vCPUs (AMD EPYC).", "ωB97X-D3(BJ) relaxations of a cation, with its vibrations, and its single points in four functionals and with spin–orbit coupling, in PySCF, 2 runs (6 to 9 atoms): 1,019 to 1,624 s each on 8 vCPUs (AMD EPYC).", "ωB97X-D3(BJ) relaxations of an anion, with its vibrations, and its single points in four functionals and with spin–orbit coupling, in PySCF, 2 runs (6 to 9 atoms): 2,728 to 2,873 s each on 8 vCPUs (AMD EPYC).", "ωB97X-D3(BJ) relaxations of a neutral species, with its vibrations, and its single points in four functionals and with spin–orbit coupling, and its ions at that structure, its Hartree–Fock orbitals and its dipole in small fields, in PySCF, 2 runs (1 to 4 atoms): 20 to 141 s each on 4 vCPUs (AMD EPYC).", "ωB97X-D3(BJ) relaxations of a cation, with its vibrations, and its single points in four functionals and with spin–orbit coupling, in PySCF, 2 runs (1 to 4 atoms): 14 to 104 s each on 4 vCPUs (AMD EPYC).", "ωB97X-D3(BJ) relaxations of an anion, with its vibrations, and its single points in four functionals and with spin–orbit coupling, in PySCF, 2 runs (1 to 4 atoms): 13 to 121 s each on 4 vCPUs (AMD EPYC).", "search over shapes, conformers and spins, with the learned potential OrbMol-v2 (9 atoms): 30 s on 4 vCPUs (AMD EPYC)."]}